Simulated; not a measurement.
{"formula": "SrAg2CuF6", "space_group": "P2_1/c", "property": "magnetic ordering temperature, exchange couplings and magnons", "method": {"name": "r²SCAN+U (U = 3 eV on Cu) fit to collinear orders' energies, with a classical Monte Carlo", "program": "The DFT code and UppASD 6.0.2", "known_error": "Our tests had too few crystals with such spins to give its error."}, "notes": ["These values belong to the calculated collinear order, which may well not be the real one, and another order would have others.", "The couplings are from the energies of collinear orders, with the relaxed crystal held. 17 runs were made, in cells of up to 40 atoms. The k-meshes have 16 to 36 points.", "The Curie–Weiss temperature is much rougher than an ordering temperature, and can have the wrong sign where couplings compete.", "With the same couplings, quantum spins S would have mean-field and Curie–Weiss temperatures (S + 1)/S times as large as these classical ones.", "With a U the couplings and magnons may still be too strong. Classical spins order too low, which can hide that in the temperature.", "The remaining notes are on the crystal's structure and ground state.", "In our tests on five chlorides and bromides, the gap in r²SCAN with a U was up to 1.5 eV too narrow. We have tested no fluoride, whose gap may be several eV too narrow.", "r²SCAN+U can choose the wrong magnetic order, or give one to a crystal that really has none.", "Where Cu is beyond divalent, the gap and the moments can be false: r²SCAN with a U gave both to LaCuO₃, whose films are paramagnetic metals (Wang et al., arXiv:2504.07369, 2025)."], "caution": "Some of these results are doubtful; see the notes after them.", "structure": {"cell": {"a": 5.782, "b": 5.846, "c": 10.073, "beta": 120.51}, "sites": [["Ag", "4e", 0.2794, 0.0519, 0.7582], ["Sr", "2a", 0, 0, 0], ["Cu", "2d", 0.5, 0, 0.5], ["F", "4e", 0.1295, 0.0675, 0.2638], ["F", "4e", 0.3059, 0.6844, 0.0685], ["F", "4e", 0.3982, 0.2292, 0.0706]], "relaxed_in": "r²SCAN+U (U = 3 eV on Cu)", "starting_structure": "a calculated one from the Alexandria database"}, "values": {"curie_temperature_K": null}, "ground_state": {"method": "r²SCAN+U", "program": "dft", "energy_above_hull_meV_per_atom": 70, "magnetic_order": "ferromagnetic", "kind_of_order_is_decided_in_this_method": false}, "notes_on_the_results": {"notes": ["Without a U, this fit gave KCuF₃ five times its measured temperature, so with spins on Cu none of the figures below is given as a value.", "They are fitted to E = −Σ J e·e over pairs of unit vectors, so a positive J favours parallel spins. There are 6 couplings, out to 8.7 Å, which take in those of longer bonds. The fit has no separate term for one bond within that reach, at 8.22 Å, so its coupling is either missing or taken in by others. The fit misses the energies by 0.00 meV per spin, where those energies span 0.13 meV per spin. The spins are Cu 1.0 μB, by the orders' net moments. One of the orders lies 0.09 meV per spin below the calculated order.", "The chief couplings in meV, each with the first atom's number of such neighbours: Cu–Cu +0.01 (2 at 5.78 Å), +0.01 (4 at 5.82 Å), +0.01 (2 at 5.85 Å), 0.00 (4 at 6.15 Å), −0.05 (2 at 8.22 Å), 0.00 (2 at 8.70 Å).", "All of one atom's couplings add up to: Cu −0.06 meV.", "Cooled in UppASD, the model ends in another collinear order, 0.09 meV per spin below this order. In that state the Cu–Cu pairs at 5.78 Å that are parallel in this order have a mean cosine of −1.00, and the Cu–Cu pairs at 8.22 Å that are parallel in this order have a mean cosine of −1.00.", "In a classical Monte Carlo (UppASD) the cooled state orders at 0.28 K, against 0.51 K in mean field. That state isn't the collinear order that was calculated. The Curie–Weiss temperature is −0.22 K for these classical spins.", "The remaining notes are on the crystal's structure and ground state.", "The magnetic order is undecided, since the lowest states are too close to rank with confidence."]}, "run_times": {"this_property": ["r²SCAN+U single point, 16 runs (spin-polarised): from 12 s (20 atoms, 36 k-points) to 36 s (40 atoms, 16 k-points) on 16 vCPUs (AMD EPYC), summing to 6.9 min.", "r²SCAN+U single point (20 atoms, 36 k-points, spin-polarised): 27 s on 4 vCPUs (AMD EPYC).", "UppASD, classical Heisenberg Monte Carlo temperature scan with the model's ground state (2 spins and 16 couplings per cell, supercells of some thousands of spins): 62 s on 16 vCPUs (AMD EPYC).", "Together these used 2.1 vCPU-hours."]}}